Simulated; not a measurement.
{"material": "WIr₃ on N-terminated diamond(001)", "family": "contacts to diamond", "design": {"semiconductor": "diamond", "face": "(001)", "contact": "WIr3", "termination": "N"}, "name": "WIr₃ on N-terminated diamond(001)", "semiconductor": "diamond", "semiconductor_face": "(001)", "contact": "WIr3", "contact_structure": "relaxed from COD 1538094", "contact_space_group": "P6_3/mmc", "spin": "none, so any magnetic order is left out", "terminating_element": "N", "segregated_element": null, "method": "Periodic cells of alternating semiconductor and contact, each with two interfaces and its own orientation of the contact, which takes the strain. The learned potential PET-MAD chose each cell's endings and arrangement. Our DFT code then relaxed all but the semiconductor's middle in r²SCAN (PAW, 480 eV). A barrier joins r²SCAN's Fermi level to the bulk's HSE06 band edges through the electrostatic potential in that middle, with spin–orbit coupling in the valence edge. It and the interface energy are means of the cell's two interfaces. The interface energy is against the bulk semiconductor and the strained contact, whose strain energy is the learned potential's, at the chemical potentials given, which are in the middle of any range that is left free, and against the pure element for any added atoms. That with no reservoir has each cell at the potentials that favour it least, of those that the two crystals allow. A relaxation has settled once its forces are under 0.12 eV/Å and the next step promises under 0.03 eV, or once they are under 0.35 eV/Å and two steps have gained under 0.03 eV.", "check_against_measurements": {"summary": "This method failed its comparison with measurements on such contacts. Against published hole barriers of 38 contacts on bare or terminated diamond, it was 0.62 eV off (root mean square), and 0.31 eV too high on average. The difference between two contacts or terminations was 0.66 eV off, which ties with the 0.67 eV of predicting none. Compounds and interface energies are unchecked. That comparison came before terminated faces were made to keep their order, and a rerun of most of those cases was no better. The calculated gap is 5.30 eV, against a measured 5.47 (as quoted by Baumann and Nemanich, Journal of Applied Physics 83, 2072, 1998). So these values are this method's, and aren't known to be a real contact's.", "properties": {}}, "notes": ["with one cell, the barrier is that of the arrangement found, and another search could give a different one", "every interface is clean and at 0 K; the search lets the outer 3 to 4 Å of each crystal mix, which for a reactive metal can take up most or all of the contact, as that may be only 11 Å thick", "the search is short and can miss the lowest arrangement, and the barriers have no image lowering or band bending", "the k-mesh is shifted to leave out the zone's centre, so states at a band's very edge aren't sampled; a negative barrier means that the Fermi level lies in the band, and its size is rough", "VASP supplied the band edges' small steps from the k-mesh to the true extrema, and the spin–orbit shift", "each face has one terminating atom for each of its outer atoms, and the search favoured arrangements that keep that layer on it under the contact"], "electron_barrier_eV": 3.21, "hole_barrier_eV": 2.09, "hse06_band_gap_eV": 5.3, "interface_energy_J_per_m2": 4.7, "interface_energy_with_no_reservoir_J_per_m2": 4.7, "values_are": "means over the cells", "cells_without_a_result": 0, "barrier_standard_error_eV": 0.17, "barrier_standard_error_is": "from the 0.17 eV by which such a contact's cells usually scatter", "chemical_potentials_against_the_elements_eV": {"C": 0.0, "W": -0.73, "Ir": -0.24}, "cells": [{"contact_face": "(20-21)", "contact_strains_percent": [4.6, -1.1], "area_angstrom2": 57.1, "formula": "C198Ir42N18W14", "electron_barrier_eV": 3.21, "hole_barrier_eV": 2.09, "interface_energy_J_per_m2": 4.7, "k_mesh": [6, 4, 1], "largest_force_eV_per_angstrom": 0.209, "relaxation_settled": true, "thickest_mixed_layer_angstrom": 0.0, "contact_atoms": 56, "contact_atoms_over_3.6_angstrom_from_the_semiconductors": 40, "structure_from_the_learned_potential": {"lattice_angstrom": [[2.518, 5.035, 0.0], [-10.071, 2.518, 0.0], [-2.991, 2.886, 36.706]], "species": ["W", "Ir", "Ir", "Ir", "Ir", "W", "Ir", "Ir", "Ir", "Ir", "Ir", "Ir", "Ir", "Ir", "W", "W", "N", "N", "N", "N", "N", "N", "N", "N", "N", "C", "C", "C", "C", "C", "C", "C", "C", "C", "C", "C", "C", "C", "C", "C", "C", "C", "C", "C", "C", "C", "C", "C", "C", "C", "C", "C", "C", "C", "C", "C", "C", "C", "C", "C", "C", "C", "C", "C", "C", "C", "C", "C", "C", "C", "C", "C", "C", "C", "C", "C", "C", "C", "C", "C", "C", "C", "C", "C", "C", "C", "C", "C", "C", "C", "C", "C", "C", "C", "C", "C", "C", "C", "C", "C", "C", "C", "C", "C", "C", "C", "C", "C", "C", "C", "C", "C", "C", "C", "C", "C", "C", "C", "C", "C", "C", "C", "C", "C", "C", "C", "C", "C", "C", "C", "C", "C", "C", "C", "C", "C", "C", "C", "C", "C", "C", "C", "C", "C", "C", "C", "C", "C", "C", "C", "C", "C", "C", "C", "C", "C", "C", "C", "C", "C", "C", "C", "C", "C", "C", "C", "C", "C", "C", "C", "C", "C", "C", "C", "C", "C", "C", "C", "C", "C", "C", "C", "C", "C", "C", "C", "C", "C", "C", "C", "C", "C", "C", "C", "C", "C", "C", "C", "C", "C", "C", "C", "C", "C", "C", "C", "C", "C", "C", "C", "C", "C", "C", "C", "C", "C", "C", "C", "C", "C", "C", "C", "C", "N", "N", "N", "N", "N", "N", "N", "N", "N", "W", "W", "Ir", "Ir", "Ir", "Ir", "Ir", "Ir", "Ir", "Ir", "W", "Ir", "Ir", "Ir", "Ir", "W", "Ir", "Ir", "W", "Ir", "Ir", "W", "Ir", "Ir", "Ir", "Ir", "W", "Ir", "Ir", "W", "Ir", "Ir", "Ir", "Ir", "W", "Ir", "Ir", "W", "Ir", "Ir"], "cartesian_positions_angstrom": [[-3.967, 4.39, -14.778], [1.044, 3.227, -14.746], [-5.236, 1.883, -14.78], [-0.238, 0.703, -14.719], [-6.594, 4.224, -14.562], [-0.397, 5.612, -14.41], [-1.691, 3.093, -14.448], [-5.408, 6.796, -14.527], [-2.427, 5.163, -12.672], [-5.147, 5.111, -12.534], [0.989, 4.897, -12.37], [-7.787, 4.984, -12.467], [-3.621, 2.581, -12.433], [-0.245, 2.403, -12.453], [-6.246, 2.627, -12.383], [-8.976, 2.699, -12.309], [-2.488, 2.517, -10.663], [-5.014, 2.533, -10.71], [-7.562, 2.544, -10.676], [-2.496, 5.033, -10.646], [-0.015, 5.014, -10.597], [-5.037, 5.061, -10.579], [-7.57, 7.525, -10.593], [-7.615, 5.043, -10.532], [-0.011, 2.502, -10.542], [-2.512, 3.771, -9.844], [-2.503, 6.282, -9.842], [-2.517, 1.257, -9.825], [-5.021, 3.797, -9.814], [-5.042, 6.308, -9.802], [-7.562, 3.784, -9.77], [-0.01, 3.779, -9.774], [-7.575, 6.295, -9.751], [-0.014, 1.249, -9.755], [-3.779, 1.256, -8.918], [-3.77, 3.779, -8.915], [-3.772, 6.314, -8.921], [-1.27, 3.777, -8.894], [-6.288, 3.773, -8.897], [-1.269, 1.262, -8.88], [-6.296, 6.298, -8.881], [1.241, 3.783, -8.859], [-8.82, 3.76, -8.864], [-3.775, 5.046, -8.032], [-3.776, 2.517, -8.028], [-1.27, 5.035, -8.012], [-6.286, 2.52, -8.011], [-1.271, 2.523, -8.001], [-6.284, 5.035, -8.006], [1.243, 5.041, -7.992], [-8.817, 5.034, -7.99], [-8.82, 2.51, -7.984], [-2.528, 5.04, -7.126], [-5.03, 2.52, -7.124], [-5.028, 5.037, -7.121], [-2.527, 2.521, -7.117], [-0.012, 5.04, -7.111], [-7.553, 2.513, -7.114], [-0.007, 2.519, -7.108], [-7.552, 5.031, -7.114], [-0.013, -0.003, -7.101], [-5.038, 1.261, -6.233], [-2.517, 3.781, -6.23], [-5.038, 3.778, -6.231], [-2.523, 1.261, -6.224], [-5.036, 6.294, -6.227], [-0.015, 3.78, -6.223], [-7.546, 3.774, -6.227], [-7.557, 6.289, -6.221], [-0.006, 1.259, -6.222], [-3.779, 6.29, -5.339], [-3.778, 3.776, -5.346], [-3.78, 1.263, -5.338], [-6.295, 3.777, -5.333], [-1.265, 3.779, -5.33], [-1.262, 1.259, -5.332], [-6.296, 6.296, -5.337], [-8.811, 3.776, -5.342], [1.25, 3.771, -5.339], [-3.777, 2.522, -4.45], [-3.775, 5.03, -4.451], [-1.26, 5.04, -4.448], [-6.292, 5.039, -4.449], [-6.293, 2.514, -4.451], [1.257, 5.031, -4.45], [-1.26, 2.519, -4.446], [1.26, 2.514, -4.448], [-8.81, 2.52, -4.45], [-7.553, 2.518, -3.561], [-7.553, 5.036, -3.561], [-5.036, 2.518, -3.561], [-5.036, 5.036, -3.561], [-2.518, 2.518, -3.561], [-2.518, 5.036, -3.561], [0.0, 0.0, -3.561], [0.0, 2.518, -3.561], [0.0, 5.036, -3.561], [-7.553, 3.777, -2.67], [-7.553, 6.294, -2.67], [-5.036, 3.777, -2.67], [-5.036, 6.294, -2.67], [-2.518, 3.777, -2.67], [-5.036, 1.259, -2.67], [0.0, 1.259, -2.67], [0.0, 3.777, -2.67], [-2.518, 1.259, -2.67], [-3.777, 6.294, -1.78], [-6.294, 3.777, -1.78], [-3.777, 1.259, -1.78], [-3.777, 3.777, -1.78], [-1.259, 1.259, -1.78], [-1.259, 3.777, -1.78], [-6.294, 6.294, -1.78], [-8.812, 3.777, -1.78], [1.259, 3.777, -1.78], [-6.294, 2.518, -0.89], [-6.294, 5.036, -0.89], [-3.777, 2.518, -0.89], [-3.777, 5.036, -0.89], [-1.259, 2.518, -0.89], [-1.259, 5.036, -0.89], [-8.812, 2.518, -0.89], [1.259, 2.518, -0.89], [1.259, 5.036, -0.89], [-2.518, 5.036, 0.0], [-5.036, 2.518, 0.0], [0.0, 5.036, 0.0], [-2.518, 2.518, 0.0], [0.0, 0.0, 0.0], [0.0, 2.518, 0.0], [-5.036, 5.036, 0.0], [-7.553, 2.518, 0.0], [-7.553, 5.036, 0.0], [-2.518, 6.294, 0.89], [-5.036, 3.777, 0.89], [-2.518, 1.259, 0.89], [-2.518, 3.777, 0.89], [0.0, 1.259, 0.89], [0.0, 3.777, 0.89], [-5.036, 6.294, 0.89], [-7.553, 3.777, 0.89], [-7.553, 6.294, 0.89], [-1.259, 3.777, 1.78], [-3.777, 1.259, 1.78], [1.259, 3.777, 1.78], [-1.259, 1.259, 1.78], [-6.294, 6.294, 1.78], [-8.812, 3.777, 1.78], [-3.777, 3.777, 1.78], [-3.777, 6.294, 1.78], [-6.294, 3.777, 1.78], [-1.259, 5.036, 2.67], [-3.777, 2.518, 2.67], [1.259, 5.036, 2.67], [-1.259, 2.518, 2.67], [-8.812, 2.518, 2.67], [1.259, 2.518, 2.67], [-3.777, 5.036, 2.67], [-6.294, 2.518, 2.67], [-6.294, 5.036, 2.67], [0.0, 2.518, 3.561], [0.0, 5.036, 3.561], [-7.553, 5.036, 3.561], [0.0, 0.0, 3.561], [-5.036, 5.036, 3.561], [-7.553, 2.518, 3.561], [-2.518, 2.518, 3.561], [-2.518, 5.036, 3.561], [-5.036, 2.518, 3.561], [-5.038, 3.778, 4.446], [-7.556, 3.777, 4.448], [-0.005, 3.777, 4.451], [-2.518, 6.293, 4.447], [-2.518, 1.26, 4.45], [-5.038, 6.293, 4.444], [-2.519, 3.776, 4.447], [-7.558, 6.296, 4.45], [-0.002, 1.259, 4.448], [-6.296, 3.777, 5.333], [-6.299, 6.299, 5.333], [-3.775, 3.778, 5.334], [-8.819, 3.786, 5.339], [-3.779, 6.294, 5.329], [-3.775, 1.257, 5.334], [1.251, 3.779, 5.341], [-1.262, 3.774, 5.339], [-1.259, 1.261, 5.34], [-6.3, 5.04, 6.219], [-8.823, 2.524, 6.219], [-6.302, 2.517, 6.21], [-3.771, 2.515, 6.219], [-3.774, 5.038, 6.219], [-8.822, 5.041, 6.235], [1.248, 5.039, 6.231], [-1.259, 5.035, 6.222], [-1.262, 2.517, 6.236], [-7.56, 2.525, 7.098], [-5.035, 5.041, 7.098], [-5.032, 2.517, 7.091], [-7.568, 7.558, 7.118], [-2.51, 5.042, 7.11], [-7.564, 5.044, 7.117], [-2.516, 2.517, 7.123], [-0.01, 2.514, 7.137], [-0.011, 5.034, 7.128], [-5.037, 3.775, 7.964], [-5.037, 6.311, 7.974], [-7.56, 3.775, 7.988], [-5.028, 1.268, 7.994], [-7.565, 6.31, 8.008], [-2.518, 3.782, 7.995], [-0.022, 1.246, 8.029], [-0.016, 3.779, 8.025], [-2.53, 1.257, 8.022], [-3.769, 6.307, 8.862], [-6.285, 3.783, 8.863], [-3.779, 3.772, 8.875], [-6.292, 6.29, 8.881], [-8.819, 3.769, 8.906], [1.237, 3.757, 8.92], [-3.783, 1.263, 8.938], [-1.292, 1.276, 8.95], [-1.281, 3.788, 8.948], [-3.774, 5.05, 9.642], [-6.242, 5.033, 9.641], [-6.292, 2.551, 9.7], [-8.824, 5.013, 9.685], [-3.77, 2.543, 9.707], [-1.302, 2.527, 9.751], [-8.818, 2.499, 9.781], [-1.306, 5.037, 9.771], [1.232, 5.023, 9.811], [-7.405, 2.338, 11.415], [-7.615, 7.446, 11.49], [-3.542, 5.151, 11.559], [-0.166, 4.973, 11.537], [-4.78, 2.66, 11.473], [-6.074, 5.093, 11.575], [-8.713, 4.958, 11.64], [-1.361, 2.394, 11.78], [-2.099, 4.455, 13.555], [-8.456, 3.272, 13.633], [-3.39, 1.95, 13.516], [-7.268, 5.845, 13.667], [-6.069, 1.816, 13.821], [-1.074, 0.632, 13.885], [-4.833, 4.32, 13.847], [0.18, 3.161, 13.886], [-1.805, 2.666, 15.643], [-5.55, 6.432, 15.649], [-6.828, 3.911, 15.649], [-0.54, 5.204, 15.654], [0.544, 1.334, 16.026], [-3.232, 5.11, 15.947], [-4.473, 2.583, 15.971], [1.82, 3.867, 16.067], [-5.182, 4.629, 17.733], [-1.452, 0.866, 17.743], [-0.184, 3.361, 17.742], [-6.444, 2.126, 17.741], [-2.852, 3.276, 18.069], [-6.594, 7.081, 18.071], [-7.846, 4.534, 18.07], [-1.597, 5.808, 18.078], [1.472, 4.051, 19.747], [-4.825, 2.82, 19.84], [-3.547, 5.33, 19.865], [0.229, 1.552, 19.786], [-6.24, 5.234, 20.155], [-2.47, 1.497, 20.165], [-1.23, 4.004, 20.163], [-7.493, 2.736, 20.172]]}, "structure_relaxed_in_r2scan": {"lattice_angstrom": [[2.518, 5.035, 0.0], [-10.071, 2.518, 0.0], [-2.92, 2.795, 36.577]], "species": ["W", "Ir", "Ir", "Ir", "Ir", "W", "Ir", "Ir", "Ir", "Ir", "Ir", "Ir", "Ir", "Ir", "W", "W", "N", "N", "N", "N", "N", "N", "N", "N", "N", "C", "C", "C", "C", "C", "C", "C", "C", "C", "C", "C", "C", "C", "C", "C", "C", "C", "C", "C", "C", "C", "C", "C", "C", "C", "C", "C", "C", "C", "C", "C", "C", "C", "C", "C", "C", "C", "C", "C", "C", "C", "C", "C", "C", "C", "C", "C", "C", "C", "C", "C", "C", "C", "C", "C", "C", "C", "C", "C", "C", "C", "C", "C", "C", "C", "C", "C", "C", "C", "C", "C", "C", "C", "C", "C", "C", "C", "C", "C", "C", "C", "C", "C", "C", "C", "C", "C", "C", "C", "C", "C", "C", "C", "C", "C", "C", "C", "C", "C", "C", "C", "C", "C", "C", "C", "C", "C", "C", "C", "C", "C", "C", "C", "C", "C", "C", "C", "C", "C", "C", "C", "C", "C", "C", "C", "C", "C", "C", "C", "C", "C", "C", "C", "C", "C", "C", "C", "C", "C", "C", "C", "C", "C", "C", "C", "C", "C", "C", "C", "C", "C", "C", "C", "C", "C", "C", "C", "C", "C", "C", "C", "C", "C", "C", "C", "C", "C", "C", "C", "C", "C", "C", "C", "C", "C", "C", "C", "C", "C", "C", "C", "C", "C", "C", "C", "C", "C", "C", "C", "C", "C", "C", "C", "C", "C", "C", "C", "C", "N", "N", "N", "N", "N", "N", "N", "N", "N", "W", "W", "Ir", "Ir", "Ir", "Ir", "Ir", "Ir", "Ir", "Ir", "W", "Ir", "Ir", "Ir", "Ir", "W", "Ir", "Ir", "W", "Ir", "Ir", "W", "Ir", "Ir", "Ir", "Ir", "W", "Ir", "Ir", "W", "Ir", "Ir", "Ir", "Ir", "W", "Ir", "Ir", "W", "Ir", "Ir"], "cartesian_positions_angstrom": [[-3.956, 4.454, -14.746], [0.967, 3.342, -14.68], [-5.274, 1.894, -14.789], [-0.252, 0.648, -14.75], [-6.538, 4.194, -14.556], [-0.426, 5.699, -14.315], [-1.697, 3.106, -14.412], [-5.411, 6.88, -14.508], [-2.484, 5.223, -12.669], [-5.177, 5.128, -12.545], [1.019, 4.873, -12.384], [-7.777, 4.99, -12.5], [-3.622, 2.61, -12.518], [-0.224, 2.397, -12.448], [-6.212, 2.624, -12.407], [-8.966, 2.74, -12.318], [-2.474, 2.52, -10.683], [-5.003, 2.563, -10.697], [-7.56, 2.537, -10.676], [-2.458, 5.05, -10.67], [-0.042, 5.015, -10.616], [-5.04, 5.066, -10.562], [-7.585, 7.515, -10.605], [-7.598, 5.036, -10.533], [0.012, 2.493, -10.545], [-2.514, 3.762, -9.861], [-2.497, 6.306, -9.845], [-2.519, 1.261, -9.842], [-5.027, 3.807, -9.812], [-5.042, 6.303, -9.792], [-7.557, 3.788, -9.776], [-0.0, 3.787, -9.785], [-7.564, 6.281, -9.767], [-0.016, 1.25, -9.761], [-3.773, 1.268, -8.925], [-3.771, 3.787, -8.921], [-3.768, 6.317, -8.921], [-1.267, 3.774, -8.906], [-6.29, 3.769, -8.896], [-1.271, 1.257, -8.895], [-6.299, 6.306, -8.88], [1.252, 3.776, -8.87], [-8.815, 3.755, -8.876], [-3.769, 5.048, -8.03], [-3.774, 2.523, -8.032], [-1.266, 5.039, -8.029], [-6.284, 2.519, -8.011], [-1.264, 2.518, -8.012], [-6.291, 5.036, -8.011], [1.248, 5.037, -7.999], [-8.815, 5.03, -7.998], [-8.816, 2.515, -7.991], [-2.517, 5.04, -7.13], [-5.028, 2.52, -7.126], [-5.03, 5.038, -7.128], [-2.524, 2.518, -7.128], [-0.009, 5.038, -7.12], [-7.551, 2.517, -7.115], [-0.005, 2.518, -7.117], [-7.551, 5.032, -7.113], [-0.005, 0.004, -7.106], [-5.036, 1.259, -6.233], [-2.518, 3.777, -6.24], [-5.028, 3.78, -6.236], [-2.519, 1.261, -6.232], [-5.03, 6.293, -6.23], [-0.007, 3.777, -6.232], [-7.549, 3.776, -6.223], [-7.554, 6.295, -6.225], [-0.004, 1.264, -6.224], [-3.776, 6.294, -5.336], [-3.773, 3.776, -5.343], [-3.776, 1.261, -5.345], [-6.288, 3.78, -5.34], [-1.263, 3.779, -5.344], [-1.261, 1.261, -5.337], [-6.293, 6.292, -5.337], [-8.814, 3.777, -5.337], [1.254, 3.777, -5.341], [-3.776, 2.516, -4.451], [-3.775, 5.033, -4.451], [-1.26, 5.038, -4.452], [-6.293, 5.036, -4.447], [-6.293, 2.521, -4.45], [1.258, 5.036, -4.45], [-1.261, 2.521, -4.451], [1.258, 2.52, -4.45], [-8.811, 2.518, -4.45], [-7.553, 2.518, -3.561], [-7.553, 5.036, -3.561], [-5.036, 2.518, -3.561], [-5.036, 5.036, -3.561], [-2.518, 2.518, -3.561], [-2.518, 5.036, -3.561], [0.0, 0.0, -3.561], [0.0, 2.518, -3.561], [0.0, 5.036, -3.561], [-7.553, 3.777, -2.67], [-7.553, 6.294, -2.67], [-5.036, 3.777, -2.67], [-5.036, 6.294, -2.67], [-2.518, 3.777, -2.67], [-5.036, 1.259, -2.67], [0.0, 1.259, -2.67], [0.0, 3.777, -2.67], [-2.518, 1.259, -2.67], [-3.777, 6.294, -1.78], [-6.294, 3.777, -1.78], [-3.777, 1.259, -1.78], [-3.777, 3.777, -1.78], [-1.259, 1.259, -1.78], [-1.259, 3.777, -1.78], [-6.294, 6.294, -1.78], [-8.812, 3.777, -1.78], [1.259, 3.777, -1.78], [-6.294, 2.518, -0.89], [-6.294, 5.036, -0.89], [-3.777, 2.518, -0.89], [-3.777, 5.036, -0.89], [-1.259, 2.518, -0.89], [-1.259, 5.036, -0.89], [-8.812, 2.518, -0.89], [1.259, 2.518, -0.89], [1.259, 5.036, -0.89], [-2.518, 5.036, 0.0], [-5.036, 2.518, 0.0], [0.0, 5.036, 0.0], [-2.518, 2.518, 0.0], [0.0, 0.0, 0.0], [0.0, 2.518, 0.0], [-5.036, 5.036, 0.0], [-7.553, 2.518, 0.0], [-7.553, 5.036, 0.0], [-2.518, 6.294, 0.89], [-5.036, 3.777, 0.89], [-2.518, 1.259, 0.89], [-2.518, 3.777, 0.89], [0.0, 1.259, 0.89], [0.0, 3.777, 0.89], [-5.036, 6.294, 0.89], [-7.553, 3.777, 0.89], [-7.553, 6.294, 0.89], [-1.259, 3.777, 1.78], [-3.777, 1.259, 1.78], [1.259, 3.777, 1.78], [-1.259, 1.259, 1.78], [-6.294, 6.294, 1.78], [-8.812, 3.777, 1.78], [-3.777, 3.777, 1.78], [-3.777, 6.294, 1.78], [-6.294, 3.777, 1.78], [-1.259, 5.036, 2.67], [-3.777, 2.518, 2.67], [1.259, 5.036, 2.67], [-1.259, 2.518, 2.67], [-8.812, 2.518, 2.67], [1.259, 2.518, 2.67], [-3.777, 5.036, 2.67], [-6.294, 2.518, 2.67], [-6.294, 5.036, 2.67], [0.0, 2.518, 3.561], [0.0, 5.036, 3.561], [-7.553, 5.036, 3.561], [0.0, 0.0, 3.561], [-5.036, 5.036, 3.561], [-7.553, 2.518, 3.561], [-2.518, 2.518, 3.561], [-2.518, 5.036, 3.561], [-5.036, 2.518, 3.561], [-5.03, 3.778, 4.448], [-7.554, 3.778, 4.449], [-0.003, 3.776, 4.454], [-2.514, 6.295, 4.451], [-2.518, 1.258, 4.452], [-5.033, 6.295, 4.448], [-2.516, 3.775, 4.451], [-7.558, 6.294, 4.45], [-0.002, 1.258, 4.448], [-6.29, 3.776, 5.333], [-6.298, 6.295, 5.335], [-3.77, 3.774, 5.34], [-8.817, 3.779, 5.338], [-3.773, 6.292, 5.335], [-3.77, 1.26, 5.344], [1.253, 3.776, 5.347], [-1.26, 3.777, 5.348], [-1.261, 1.259, 5.342], [-6.299, 5.037, 6.223], [-8.816, 2.521, 6.224], [-6.292, 2.517, 6.216], [-3.767, 2.518, 6.231], [-3.772, 5.036, 6.224], [-8.82, 5.033, 6.237], [1.252, 5.036, 6.236], [-1.258, 5.036, 6.236], [-1.259, 2.512, 6.239], [-7.551, 2.523, 7.099], [-5.033, 5.042, 7.104], [-5.026, 2.519, 7.108], [-7.563, 7.552, 7.123], [-2.514, 5.034, 7.122], [-7.56, 5.036, 7.119], [-2.51, 2.512, 7.136], [-0.01, 2.508, 7.142], [-0.006, 5.033, 7.139], [-5.034, 3.781, 7.979], [-5.038, 6.317, 7.98], [-7.557, 3.766, 7.989], [-5.027, 1.261, 8.001], [-7.559, 6.301, 8.007], [-2.514, 3.778, 8.014], [-0.01, 1.239, 8.03], [-0.01, 3.769, 8.03], [-2.521, 1.251, 8.036], [-3.766, 6.303, 8.866], [-6.29, 3.794, 8.875], [-3.779, 3.772, 8.892], [-6.29, 6.286, 8.886], [-8.81, 3.771, 8.904], [1.247, 3.749, 8.92], [-3.778, 1.259, 8.95], [-1.279, 1.25, 8.954], [-1.267, 3.795, 8.97], [-3.789, 5.063, 9.655], [-6.248, 5.038, 9.643], [-6.263, 2.557, 9.71], [-8.807, 5.009, 9.671], [-3.735, 2.544, 9.72], [-1.317, 2.506, 9.777], [-8.804, 2.501, 9.784], [-1.3, 5.037, 9.792], [1.232, 4.992, 9.805], [-7.397, 2.296, 11.426], [-7.633, 7.45, 11.516], [-3.552, 5.157, 11.558], [-0.152, 4.943, 11.626], [-4.794, 2.68, 11.492], [-6.069, 5.081, 11.609], [-8.67, 4.946, 11.653], [-1.292, 2.331, 11.776], [-2.078, 4.449, 13.52], [-8.436, 3.194, 13.616], [-3.349, 1.855, 13.423], [-7.309, 5.879, 13.664], [-6.043, 1.874, 13.858], [-1.02, 0.625, 13.898], [-4.742, 4.212, 13.788], [0.18, 3.101, 13.854], [-1.798, 2.626, 15.584], [-5.502, 6.339, 15.555], [-6.78, 3.888, 15.56], [-0.506, 5.172, 15.614], [0.584, 1.341, 16.011], [-3.18, 5.059, 15.883], [-4.422, 2.547, 15.946], [1.869, 3.836, 16.052], [-5.132, 4.587, 17.651], [-1.436, 0.843, 17.671], [-0.155, 3.335, 17.682], [-6.41, 2.079, 17.667], [-2.804, 3.237, 18.017], [-6.541, 7.015, 18.002], [-7.777, 4.472, 18.013], [-1.563, 5.764, 18.034], [1.506, 3.997, 19.632], [-4.792, 2.768, 19.739], [-3.515, 5.292, 19.801], [0.273, 1.456, 19.673], [-6.191, 5.178, 20.071], [-2.433, 1.428, 20.124], [-1.194, 4.012, 20.13], [-7.416, 2.689, 20.1]]}}], "run_times": ["structure search with the learned potential PET-MAD, 2 runs (208 to 272 atoms): 1,878 to 1,986 s each on 16 vCPUs (AMD EPYC).", "r²SCAN relaxation in our DFT code (272 atoms): 494 s on 16 vCPUs (AMD EPYC).", "r²SCAN single point in our DFT code (272 atoms): 6,633 s on 16 vCPUs (Intel Xeon)."]}